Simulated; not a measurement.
{"formula": "Ti2O3", "space_group": "Cm", "property": "electric field gradients and quadrupole couplings", "method": {"name": "r²SCAN+U (U = 1.4 eV on Ti)", "program": "dft", "known_error": "In our tests on 74 crystals, none a known magnet or with a U, 83 quadrupole couplings lay typically 10% from the measured ones, but small ones can be far off, and in four salts with nearly degenerate d orbitals Fe's Mössbauer splittings were mostly 1.6 to 3 times too large."}, "notes": ["The gradients are for atoms at rest. Vzz is the tensor's principal value of largest size. A coupling is the size of eQVzz/h, for the isotope's tabulated quadrupole moment Q (Stone, IAEA, INDC(NDS)-0833, 2021). A site's number counts its element's sites in the structure's order.", "The gradients are those of the magnetic state, whose order, uneven filling of the orbitals or slight distortion can give a site a gradient or an asymmetry that the structure's symmetry forbids. Where it makes a site's atoms differ, the largest is given. An NQR line leaves out the hyperfine field of that order, which would split it.", "The remaining notes are on the crystal's structure and ground state.", "r²SCAN+U can choose the wrong magnetic order, or give one to a crystal that really has none.", "A U can give moments to a compound with one d electron that really has none, as it does the metal SrVO₃, and VO₂, whose ions really pair."], "caution": "Some of these results are doubtful; see the notes after them.", "values": {"sites": {"Ti1": {"Vzz_1e21_V_per_m2": 3.34, "asymmetry": 0.25, "Vzz_axis": "towards a neighbouring O", "isotope": "49Ti", "quadrupole_coupling_size_MHz": 19.9, "highest_NQR_line_MHz": 4.25}, "Ti2": {"Vzz_1e21_V_per_m2": 2.59, "asymmetry": 0.9, "Vzz_axis": "at 47° to its shortest bond (to O)", "isotope": "49Ti", "quadrupole_coupling_size_MHz": 15.5, "highest_NQR_line_MHz": 3.03}, "Ti3": {"Vzz_1e21_V_per_m2": 1.48, "asymmetry": 0.4, "Vzz_axis": "towards a neighbouring O", "isotope": "49Ti", "quadrupole_coupling_size_MHz": 8.86, "highest_NQR_line_MHz": 1.87}, "Ti4": {"Vzz_1e21_V_per_m2": 5.46, "asymmetry": 0.11, "Vzz_axis": "towards a neighbouring O", "isotope": "49Ti", "quadrupole_coupling_size_MHz": 32.6, "highest_NQR_line_MHz": 6.98}, "O1": {"Vzz_1e21_V_per_m2": -1.07, "asymmetry": 0.63, "isotope": "17O", "quadrupole_coupling_size_MHz": 0.665, "highest_NQR_line_MHz": 0.187}, "O2": {"Vzz_1e21_V_per_m2": 1.59, "asymmetry": 0.52, "isotope": "17O", "quadrupole_coupling_size_MHz": 0.985, "highest_NQR_line_MHz": 0.282}, "O3": {"Vzz_1e21_V_per_m2": -1.14, "asymmetry": 0.65, "isotope": "17O", "quadrupole_coupling_size_MHz": 0.706, "highest_NQR_line_MHz": 0.198}, "O4": {"Vzz_1e21_V_per_m2": -1.26, "asymmetry": 0.7, "isotope": "17O", "quadrupole_coupling_size_MHz": 0.778, "highest_NQR_line_MHz": 0.216}, "O5": {"Vzz_1e21_V_per_m2": -2.29, "asymmetry": 0.12, "isotope": "17O", "quadrupole_coupling_size_MHz": 1.41, "highest_NQR_line_MHz": 0.423}, "O6": {"Vzz_1e21_V_per_m2": -1.24, "asymmetry": 0.14, "isotope": "17O", "quadrupole_coupling_size_MHz": 0.768, "highest_NQR_line_MHz": 0.23}}}, "structure": {"cell": {"a": 13.804, "b": 3.092, "c": 5.19, "beta": 94.69}, "sites": [["Ti", "2a", 0, 0, 0], ["Ti", "2a", 0.1583, 0, 0.4226], ["Ti", "2a", 0.3681, 0, 0.4706], ["Ti", "2a", 0.7082, 0, 0.9319], ["O", "2a", 0.1176, 0, 0.7681], ["O", "2a", 0.2599, 0, 0.1667], ["O", "2a", 0.4338, 0, 0.806], ["O", "2a", 0.5992, 0, 0.1915], ["O", "2a", 0.7595, 0, 0.5928], ["O", "2a", 0.9352, 0, 0.3081]], "relaxed_in": "r²SCAN+U (U = 1.4 eV on Ti)", "starting_structure": "a calculated one from the Open Quantum Materials Database"}, "ground_state": {"method": "r²SCAN+U", "program": "dft", "energy_above_hull_meV_per_atom": 34, "magnetic_order": "antiferromagnetic"}, "notes_on_the_results": {"notes": ["Where the asymmetry is near 1, Vzz's sign and axis say little.", "The remaining notes are on the crystal's structure and ground state.", "The crystal lies 34 meV per atom above another structure of this formula, one from OQMD in space group Immm.", "Another structure of this formula, one from the Materials Project in space group C2/c, lies 23 meV per atom below the crystal.", "The electrons with a U may settle in several states, and this is the lowest that a search found in this cell."]}, "run_times": {"this_property": ["r²SCAN+U single point with electric field gradients (20 atoms, 168 k-points, spin-polarised): 58 s on 16 vCPUs (AMD EPYC)."]}}